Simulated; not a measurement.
{"formula": "Lu2ZnSe4", "space_group": "Fd-3m", "property": "spin–orbit splittings at the band edges", "method": {"name": "r²SCAN with spin–orbit coupling", "program": "dft", "known_error": "In our tests on 11 semiconductors with no atom heavier than tellurium, r²SCAN's split-off energies were typically 5% under the measured ones (in Carrier and Wei, arXiv:cond-mat/0403409), while its gaps are usually too narrow, and its spin splittings have had only one test against measurement (Sakano et al., arXiv:1205.3005)."}, "notes": ["The bands, and so the gap, were made self-consistent with spin–orbit coupling, with no atom moved.", "The crystal has an inversion, which with time reversal keeps every level twofold, so no band's spins are split."], "caution": "The crystal's structure or ground state is in some doubt; see the notes after the results.", "values": {"r²SCAN_gap_without_the_coupling_eV": 0.64, "r²SCAN_gap_with_the_coupling_eV": 0.49, "valence_top_at": "Γ", "conduction_bottom_at": "Γ", "valence_split_off_energy_eV": 0.44, "valence_spin_splitting_meV": 0, "valence_spin_splitting_coefficient_α_eV_Å": 0, "conduction_spin_splitting_meV": 0, "conduction_spin_splitting_coefficient_α_eV_Å": 0}, "structure": {"origin_choice": 2, "cell": {"a": 11.23}, "sites": [["Zn", "8a", 0.125, 0.125, 0.125], ["Lu", "16d", 0.5, 0.5, 0.5], ["Se", "32e", 0.2522, 0.2522, 0.2522]], "relaxed_in": "r²SCAN+rVV10", "starting_structure": "a guess, made by putting other elements into a known structure and scaling its cell"}, "ground_state": {"method": "r²SCAN+rVV10", "program": "dft", "energy_above_hull_meV_per_atom": 29, "magnetic_order": "none"}, "notes_on_the_results": {"notes": ["Without the coupling, the valence edge at Γ is a threefold level. With it, the edge there is fourfold, counting spins, and a twofold level lies 436 meV lower, which is the split-off energy.", "Without the coupling, the conduction edge isn't a threefold level that lies clear of the other bands, so it gets no split-off energy.", "The remaining notes are on the crystal's structure and ground state.", "At its size, the gap in r²SCAN+rVV10 is typically 20 to 40% too narrow, by our tests, and can be under half the real one."]}, "run_times": {"this_property": ["r²SCAN single point, 2 runs (14 atoms): 6 s (3×3×3 k-mesh) and 11 s (5×5×5 k-mesh) on 4 vCPUs (Intel Xeon).", "r²SCAN single point with band energies, 2 runs (14 atoms, 4×4×4 k-mesh): 13 s (bands at 2 k-points) and 27 s (bands at 32 k-points) on 4 vCPUs (Intel Xeon).", "r²SCAN+SOC single point with band energies (14 atoms, 4×4×4 k-mesh, with a search for the band edges over many further k-points): 23 s on 16 vCPUs (Intel Xeon).", "Together these used 9.9 vCPU-minutes."]}}